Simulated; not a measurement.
{"material": "amorphous SiO₂/largely crystalline HfO₂ with an oxide layer of 50% La and 50% Lu", "family": "dipole layers between amorphous silica and largely crystalline hafnia", "design": {"dopant": "La", "codopant": "Lu", "share": 50}, "added_cations_1e14_per_cm2": {"La": 3.63, "Lu": 3.63}, "method": "Learned potentials made this structure. NEP89 quenched the two films, and PET-MAD relaxed them, and then, with every mass set to 25 u, melted the middle of the stack at 5000 K, held it at 3200 K for 4.5 ps, cooled it to 1400 K in 9 ps and then to 100 K, and relaxed it. r²SCAN at 500 eV (PAW, Γ point, dipole correction) then relaxed it for up to 12 steps, towards 0.12 eV/Å. Atoms tagged 0 stayed where the potentials put them, and those tagged 2 moved as one body. The undoped stacks' and crystalline oxides' values were calculated beforehand in the DFT code, with the same PAW files. A threshold shift is the vacuum step of a blank, which is the same stack with a layer of HfO₂, less this stack's.", "check_against_measurements": "This method missed its check: for six elements, differences between mean shifts were 0.32 V off, where 0.25 was allowed and predicting no change gives 0.44. That supports a large change's direction, and not its size. The other quantities are unchecked. No measured shift was compared for Lu.", "limits": "There is no silicon channel, gate metal or fixed charge, and the layer was put at the interface by hand. The potentials have no explicit long-range electrostatics. PET-MAD's energies favour large dipoles more than r²SCAN's do, so it probably exaggerates differences between layers. The slab's free faces can set its gap. The melt's height is fixed by an assumed volume for each oxide, which the added thickness mostly repeats.", "note": "This is one small glass. Its step scatters from glass to glass by 0.6 to 1.2 V, depending on the layer, so only the mean of many is a prediction. A state's shares are as the DFT code divides it among the atoms, and another division would give other shares.", "zero_of_the_shifts": "The blank only adds HfO₂ to HfO₂, which should shift nothing, yet its vacuum step lies 0.26 ± 0.05 V from that of the stack with no layer, for an unknown cause. So the zero of these shifts is unsure by about that much, and those from the blank were mostly more negative than the measured ones.", "threshold_shift_of_all_cells_V": {"mean": -0.413, "standard_error": 0.068, "cells": 128, "mean_from_the_stack_with_no_layer": -0.148}, "r2SCAN": {"vacuum_step_hafnia_less_silica_eV": -0.887, "slab_gap_eV": 4.147, "highest_filled_state_shares": {"O": 0.91, "Si": 0.0, "Hf": 0.02, "Lu": 0.02, "La": 0.04}, "lowest_empty_state_shares": {"O": 0.39, "Si": 0.0, "Hf": 0.61, "Lu": 0.0, "La": 0.0}, "threshold_shift_V": -0.215, "largest_force_left_eV_per_angstrom": 0.103, "dopants": {"La": {"effective_coordination_number": 5.18, "oxygen_bond_angstrom": 2.402, "share_of_its_oxygens_on_Si": 0.11, "share_of_its_oxygens_on_Hf": 0.83}, "Lu": {"effective_coordination_number": 5.36, "oxygen_bond_angstrom": 2.222, "share_of_its_oxygens_on_Si": 0.16, "share_of_its_oxygens_on_Hf": 0.84}}, "Si_O_Si_bridges": 46, "oxygens_on_one_Si": 4, "O_O_bonds": 0}, "structure_from_the_learned_potentials": {"cell_angstrom": [10.5, 10.5, 29.0], "elements": "O Si O Si O O Si Si O Si O Si O O O O Si O O O O Si Si O O O Si O O O O O Si O O O O Si O O O O Si O O Si Si Si O O O Si O O Si O O O O O O Si Si O O O O O Si Si Si Si O O O O O Hf O Hf O Hf O O O O Hf O O O Hf O O O Hf Hf O O O O O Hf O O O Hf O O O O O Hf Hf Hf Hf Hf Hf O O Hf O O O O Hf Hf O Hf O O Hf O Hf O O O O Hf Hf Hf O O O O O Lu La O La La O O O O La Lu O O Lu O Lu O O O", "tags": "11000111100000111010100001100110101010001001010000001100100111111111110012121112111122121221121111122122122212211212212221221212222211112212121111111111111111111111", "positions_angstrom": [[2.44, 0.343, 13.323], [6.958, 1.886, 11.029], [5.775, 4.204, 5.426], [0.482, 7.724, 6.07], [7.397, 4.171, 7.436], [2.781, 3.709, 9.828], [5.657, 9.966, 10.943], [0.516, 8.488, 11.89], [6.921, 3.195, 12.015], [7.151, 4.893, 5.99], [1.87, 5.605, 8.305], [2.647, 4.184, 8.316], [4.549, 8.046, 6.328], [10.038, 4.964, 7.301], [7.028, 2.493, 9.536], [6.997, 5.209, 10.223], [6.278, 6.585, 9.741], [0.224, 9.252, 5.525], [7.503, 7.67, 9.635], [6.677, 8.81, 7.44], [5.581, 1.08, 11.335], [1.114, 0.074, 5.978], [10.056, 5.0, 5.67], [2.691, 8.866, 8.231], [0.391, 0.531, 7.346], [10.493, 6.962, 12.048], [2.615, 4.009, 11.394], [0.072, 7.45, 7.645], [1.223, 1.496, 5.197], [10.174, 5.761, 9.783], [0.392, 1.281, 12.014], [8.544, 4.627, 5.166], [2.754, 9.383, 9.862], [0.797, 4.043, 5.19], [2.684, 2.569, 12.108], [3.434, 2.932, 5.481], [6.778, 10.132, 9.726], [5.918, 7.465, 6.959], [4.088, 4.281, 7.58], [10.306, 6.548, 5.188], [4.248, 6.844, 13.651], [8.363, 1.619, 7.531], [0.286, 5.98, 8.326], [8.958, 4.862, 11.955], [2.669, 10.062, 6.031], [7.359, 4.738, 11.723], [9.507, 0.617, 8.154], [7.537, 9.067, 8.786], [5.611, 6.534, 8.251], [2.092, 7.518, 6.018], [8.942, 9.605, 8.258], [4.738, 3.371, 6.384], [8.25, 1.053, 11.596], [9.893, 1.155, 9.617], [7.131, 2.637, 7.921], [1.788, 3.089, 7.443], [1.362, 8.827, 16.226], [5.706, 2.26, 7.154], [6.842, 6.506, 6.022], [0.289, 2.112, 14.909], [4.327, 9.359, 10.237], [9.736, 0.614, 11.117], [4.834, 6.142, 12.357], [5.173, 6.859, 10.912], [3.842, 4.901, 11.913], [1.781, 8.433, 10.815], [6.18, 9.156, 12.191], [2.317, 0.378, 10.467], [2.039, 1.068, 11.968], [10.321, 5.527, 11.367], [1.808, 2.898, 5.806], [3.081, 8.616, 6.666], [7.078, 1.199, 14.518], [2.085, 8.976, 23.83], [9.198, 7.366, 16.797], [5.585, 8.973, 23.826], [7.659, 0.374, 17.838], [0.537, 6.744, 19.766], [0.095, 8.433, 18.859], [3.836, 2.576, 23.392], [2.018, 10.487, 20.145], [3.83, 1.14, 19.684], [2.043, 3.163, 16.779], [7.787, 8.438, 18.819], [3.838, 4.045, 22.002], [7.337, 4.044, 22.011], [5.814, 4.064, 17.984], [2.094, 6.532, 23.775], [8.607, 4.509, 16.076], [0.334, 4.048, 22.014], [7.334, 2.571, 23.397], [3.634, 7.604, 17.507], [5.641, 0.124, 20.122], [9.084, 6.532, 23.782], [3.882, 6.53, 19.464], [1.563, 3.692, 15.025], [3.581, 10.47, 18.039], [9.871, 9.489, 11.251], [2.294, 2.463, 19.691], [2.088, 3.724, 23.822], [7.339, 1.319, 21.811], [1.9, 4.018, 18.518], [3.843, 6.574, 21.816], [0.327, 1.322, 21.816], [2.136, 5.331, 20.197], [5.588, 5.163, 22.299], [0.332, 9.294, 22.017], [7.338, 6.572, 21.82], [7.154, 5.745, 18.019], [3.834, 9.294, 22.01], [9.083, 3.723, 23.83], [0.433, 1.282, 19.614], [7.564, 6.355, 15.872], [3.836, 7.825, 23.403], [2.024, 9.129, 18.133], [0.335, 7.827, 23.41], [9.085, 5.164, 22.306], [3.839, 4.926, 18.068], [5.586, 1.28, 23.762], [7.335, 7.824, 23.406], [3.834, 1.319, 21.811], [9.077, 0.539, 20.137], [7.337, 9.291, 22.012], [5.586, 6.53, 23.776], [9.219, 9.266, 17.616], [0.333, 2.576, 23.4], [5.23, 2.479, 19.173], [5.586, 10.408, 22.293], [0.337, 6.574, 21.825], [9.083, 8.975, 23.834], [2.083, 10.411, 22.299], [5.582, 3.722, 23.823], [7.155, 6.808, 19.75], [0.616, 5.584, 18.14], [7.661, 3.158, 18.763], [9.097, 5.82, 20.07], [2.083, 1.284, 23.767], [9.083, 10.411, 22.3], [7.246, 1.369, 19.574], [2.088, 5.164, 22.3], [9.319, 10.009, 15.634], [9.081, 1.281, 23.773], [2.316, 7.81, 19.709], [5.606, 5.324, 20.122], [10.489, 3.05, 18.757], [9.14, 4.639, 18.148], [5.631, 9.207, 17.759], [6.331, 5.463, 12.781], [8.476, 1.922, 16.049], [7.458, 9.348, 14.05], [5.392, 7.827, 19.609], [1.135, 4.634, 11.74], [0.587, 8.866, 13.468], [0.397, 0.216, 17.911], [5.568, 3.175, 14.416], [0.931, 0.027, 14.862], [3.468, 4.004, 14.642], [1.39, 5.683, 15.193], [3.735, 6.125, 15.615], [5.712, 5.311, 15.841], [0.059, 7.358, 15.09], [8.526, 7.109, 14.297], [6.536, 8.187, 15.905], [6.072, 2.768, 16.536]]}, "structure_after_r2SCAN": {"cell_angstrom": [10.5, 10.5, 29.0], "elements": "O Si O Si O O Si Si O Si O Si O O O O Si O O O O Si Si O O O Si O O O O O Si O O O O Si O O O O Si O O Si Si Si O O O Si O O Si O O O O O O Si Si O O O O O Si Si Si Si O O O O O Hf O Hf O Hf O O O O Hf O O O Hf O O O Hf Hf O O O O O Hf O O O Hf O O O O O Hf Hf Hf Hf Hf Hf O O Hf O O O O Hf Hf O Hf O O Hf O Hf O O O O Hf Hf Hf O O O O O Lu La O La La O O O O La Lu O O Lu O Lu O O O", "tags": "11000111100000111010100001100110101010001001010000001100100111111111110012121112111122121221121111122122122212211212212221221212222211112212121111111111111111111111", "positions_angstrom": [[2.619, 0.368, 13.263], [7.016, 1.868, 11.004], [5.775, 4.204, 5.426], [0.482, 7.724, 6.07], [7.397, 4.171, 7.436], [2.774, 3.64, 9.802], [5.682, 9.982, 10.922], [0.596, 8.501, 11.817], [7.028, 3.192, 11.958], [7.151, 4.893, 5.99], [1.87, 5.605, 8.305], [2.647, 4.184, 8.316], [4.549, 8.046, 6.328], [10.038, 4.964, 7.301], [7.033, 2.491, 9.522], [7.044, 5.203, 10.165], [6.311, 6.583, 9.718], [0.224, 9.252, 5.525], [7.529, 7.672, 9.622], [6.677, 8.81, 7.44], [5.625, 1.097, 11.338], [1.114, 0.074, 5.978], [10.056, 5.0, 5.67], [2.691, 8.866, 8.231], [0.391, 0.531, 7.346], [10.61, 6.969, 11.994], [2.632, 4.026, 11.347], [0.072, 7.45, 7.645], [1.223, 1.496, 5.197], [10.149, 5.771, 9.764], [0.455, 1.22, 11.99], [8.544, 4.627, 5.166], [2.8, 9.426, 9.825], [0.797, 4.043, 5.19], [2.647, 2.622, 12.144], [3.434, 2.932, 5.481], [6.794, 10.161, 9.698], [5.918, 7.465, 6.959], [4.088, 4.281, 7.58], [10.306, 6.548, 5.188], [4.293, 6.858, 13.559], [8.363, 1.619, 7.531], [0.286, 5.98, 8.326], [8.997, 4.879, 11.929], [2.669, 10.062, 6.031], [7.407, 4.749, 11.667], [9.507, 0.617, 8.154], [7.537, 9.067, 8.786], [5.611, 6.534, 8.251], [2.092, 7.518, 6.018], [8.942, 9.605, 8.258], [4.738, 3.371, 6.384], [8.305, 1.02, 11.535], [9.947, 1.164, 9.595], [7.131, 2.637, 7.921], [1.788, 3.089, 7.443], [1.602, 8.637, 16.018], [5.706, 2.26, 7.154], [6.842, 6.506, 6.022], [0.458, 2.052, 14.725], [4.37, 9.4, 10.173], [9.796, 0.59, 11.082], [4.87, 6.138, 12.284], [5.205, 6.879, 10.86], [3.866, 4.935, 11.776], [1.836, 8.461, 10.743], [6.208, 9.133, 12.126], [2.378, 0.425, 10.429], [2.103, 1.074, 11.944], [10.35, 5.541, 11.34], [1.808, 2.898, 5.806], [3.081, 8.616, 6.666], [7.276, 1.067, 14.264], [2.412, 8.889, 23.459], [9.452, 7.274, 16.534], [5.912, 8.887, 23.455], [7.926, 0.29, 17.532], [0.835, 6.664, 19.411], [0.399, 8.405, 18.6], [4.163, 2.49, 23.021], [2.338, 10.406, 19.772], [4.152, 1.091, 19.319], [2.35, 3.042, 16.439], [8.079, 8.375, 18.541], [4.165, 3.959, 21.63], [7.664, 3.958, 21.639], [6.11, 4.029, 17.654], [2.421, 6.446, 23.403], [8.85, 4.44, 15.736], [0.662, 3.962, 21.642], [7.662, 2.485, 23.026], [3.921, 7.539, 17.256], [5.95, 0.053, 19.755], [9.412, 6.445, 23.41], [4.176, 6.457, 19.149], [1.804, 3.572, 14.689], [3.888, 10.414, 17.678], [9.897, 9.459, 11.201], [2.601, 2.387, 19.337], [2.416, 3.638, 23.451], [7.666, 1.233, 21.439], [2.194, 3.93, 18.16], [4.17, 6.487, 21.445], [0.655, 1.236, 21.444], [2.435, 5.242, 19.839], [5.915, 5.076, 21.927], [0.66, 9.208, 21.645], [7.665, 6.486, 21.448], [7.475, 5.681, 17.694], [4.161, 9.207, 21.638], [9.41, 3.637, 23.459], [0.753, 1.207, 19.238], [7.787, 6.273, 15.576], [4.164, 7.738, 23.032], [2.346, 9.046, 17.866], [0.662, 7.741, 23.038], [9.412, 5.078, 21.935], [4.107, 4.858, 17.725], [5.914, 1.194, 23.391], [7.662, 7.738, 23.035], [4.161, 1.232, 21.439], [9.405, 0.451, 19.747], [7.664, 9.205, 21.641], [5.914, 6.443, 23.404], [9.501, 9.181, 17.356], [0.661, 2.49, 23.029], [5.553, 2.426, 18.859], [5.913, 10.321, 21.922], [0.664, 6.488, 21.453], [9.41, 8.889, 23.463], [2.411, 10.325, 21.928], [5.91, 3.635, 23.452], [7.462, 6.727, 19.412], [0.936, 5.52, 17.777], [7.984, 3.073, 18.358], [9.414, 5.73, 19.717], [2.41, 1.198, 23.396], [9.411, 10.325, 21.929], [7.545, 1.316, 19.23], [2.415, 5.078, 21.929], [9.561, 9.955, 15.41], [9.408, 1.194, 23.402], [2.61, 7.729, 19.427], [5.917, 5.224, 19.75], [10.789, 2.971, 18.399], [9.454, 4.58, 17.785], [5.926, 9.142, 17.476], [6.359, 5.455, 12.7], [8.703, 1.875, 15.779], [7.748, 9.28, 13.804], [5.699, 7.733, 19.31], [1.152, 4.636, 11.68], [0.756, 8.9, 13.36], [0.759, 0.169, 17.505], [5.686, 2.916, 14.202], [1.146, -0.018, 14.868], [3.716, 3.976, 14.396], [1.573, 5.524, 14.922], [3.943, 5.999, 15.489], [5.949, 5.21, 15.652], [0.309, 7.238, 14.853], [8.761, 7.029, 14.026], [6.804, 8.112, 15.624], [6.294, 2.643, 16.274]]}, "run_times": ["melt and quench of 2 cells with the learned potential PET-MAD, 64 runs (164 atoms): 2,017 to 5,329 s each on 4 vCPUs (AMD EPYC, Intel Xeon).", "r²SCAN relaxation, 128 runs (164 atoms): 129 to 757 s each on 16 vCPUs (AMD EPYC, Intel Xeon).", "HSE06 single point, 4 runs (164 atoms): 446 to 732 s each on 16 vCPUs (AMD EPYC, Intel Xeon)."]}